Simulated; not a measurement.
{"formula": "SrCu4Al6", "space_group": "P-6m2", "property": "relaxed structure and formation energy", "method": {"name": "r²SCAN", "program": "dft", "known_error": "On alloys and other crystals with few anions or none in our tests, it missed measured formation enthalpies by 0.05 eV per atom and volumes by 1.5% on average. Its competing phases and elements may have used one too. Put on one zero, their energies agreed within 0.13 meV per atom in nine of ten, but about one magnetic run in fifty ended in another state."}, "notes": ["A learned potential took the relaxation's first steps, and DFT finished it. No distortion of lower symmetry was looked for, except any that an order of spins or orbitals brings, so the crystal may be unstable against one.", "The hull is built from a list of measured and predicted phases of these elements, in the same method. Most of those were relaxed by a learned potential and then loosely by DFT, which in a few left the potential's cell as it was.", "In our tests the cohesive energies of 22 transition metals missed by 0.4 eV per atom on average, and a compound carries its elements' errors in proportion.", "The states at the Fermi level are averaged over about 0.1 eV.", "A label such as Cu1 counts that element's sites, in the structure's order.", "The formation energy is relative to fcc Sr (ferromagnetic in r²SCAN, unlike the real metal; the moments lower it by about 8 meV per atom), fcc Cu and fcc Al.", "Our list of phases has no other structure of this formula, so none was compared."], "values": {"formation_energy_eV_per_atom": -0.288, "energy_above_hull_meV_per_atom": 38, "cohesive_energy_eV_per_atom": 3.83, "band_gap_eV": 0.0, "states_at_fermi_level_per_eV_per_atom": 0.24, "unenhanced_sommerfeld_coefficient_mJ_per_K2_per_mol_of_atoms": 0.57, "density_g_per_cm3": 4.76, "volume_Å3_per_atom": 15.97, "magnetic_order": "none", "dimensions_of_bonding": 3, "is_polar": false, "nearest_neighbours_Å": {"Cu–Al": 2.47, "Sr–Al": 3.21}, "neighbours": {"Sr": "12 Al (6 at 3.21 and 6 at 3.57 Å) and 6 Cu at 3.29 Å", "Cu1": "9 Al (3 at 2.47 and 6 at 2.57 Å)", "Cu2": "6 Al at 2.55 Å, 2 Cu at 2.59 Å and 2 Sr at 3.29 Å", "Al1": "5 Cu (1 at 2.47 and 4 at 2.55 Å), 6 Al (2 at 2.81 and 4 at 2.96 Å) and 2 Sr at 3.57 Å", "Al2": "4 Cu (2 at 2.55 and 2 at 2.57 Å), 6 Al (2 at 2.76 and 4 at 2.96 Å) and 2 Sr at 3.21 Å"}, "lowest_mixture_of_other_formulas": [{"formula": "SrCu2Al5", "space_group": "Immm", "share_of_atoms": 0.485, "formation_energy_eV_per_atom": -0.324, "structure_is_from": "Alexandria"}, {"formula": "SrCu7Al6", "space_group": "Cmcm", "share_of_atoms": 0.424, "formation_energy_eV_per_atom": -0.351, "structure_is_by_analogy": true}, {"formula": "CuAl2", "space_group": "Fm-3m", "share_of_atoms": 0.091, "formation_energy_eV_per_atom": -0.211, "structure_is_from": "the Materials Project"}], "energy_above_that_mixture_meV_per_atom": 38}, "structure": {"cell": {"a": 7.082, "c": 4.043}, "sites": [["Sr", "1a", 0, 0, 0], ["Cu", "1c", "1/3", "2/3", 0], ["Cu", "3k", 0.7887, 0.2113, 0.5], ["Al", "3j", 0.5346, 0.4654, 0], ["Al", "3k", 0.2035, 0.7965, 0.5]], "relaxed_in": "r²SCAN", "before_relaxation": {"source": "a calculated one from the Alexandria database", "space_group": "P-6m2", "cell": {"a": 7.142, "c": 4.078}, "sites": [["Sr", "1a", 0, 0, 0], ["Cu", "1c", "1/3", "2/3", 0], ["Cu", "3k", 0.7898, 0.2102, 0.5], ["Al", "3j", 0.5341, 0.4659, 0], ["Al", "3k", 0.203, 0.797, 0.5]]}}, "notes_on_the_results": {"notes": ["The relaxed crystal is itself among the listed phases, one from Alexandria.", "No lower state came from starting with parallel spins."]}, "run_times": {"relaxation_and_ground_state": ["The learned potential PET-MAD, first guess at the structure, which DFT may not use (11 atoms): 16 s on 4 vCPUs (AMD EPYC).", "r²SCAN single point, 4 runs (11 atoms): from 8 s (225 k-points, light settings) to 56 s (588 k-points) on 4 vCPUs, summing to 90 s.", "r²SCAN single point (11 atoms, 225 k-points, spin-polarised, light settings): 5 s on 16 vCPUs (AMD EPYC).", "r²SCAN relaxation (11 atoms, 243 k-points, 4 steps): 4 s on 16 vCPUs (AMD EPYC).", "r²SCAN single point with band energies (11 atoms, 360 k-points, bands at 134 k-points): 30 s on 4 vCPUs (Intel Xeon 6975P-C).", "Together these used 11 vCPU-minutes."]}}